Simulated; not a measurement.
{"formula": "Be3(PO4)2·2H2O", "space_group": "C2/c", "property": "band gap under pressure", "method": {"name": "r²SCAN, from cells of slightly less and more volume with the shape and atoms relaxed, at 0 K", "program": "dft", "known_error": "In our tests of r²SCAN on nine mostly stiff crystals without moments, the gap's dE/d ln V was on average 1.0 eV from the measured one and its dE/dP 7 meV per GPa, though a soft crystal's error per GPa can be many times that."}, "notes": ["The remaining notes are on the crystal's structure and ground state.", "The gap in r²SCAN is typically 20 to 30% too narrow, by our tests."], "structure": {"cell": {"a": 15.95, "b": 4.57, "c": 9.531, "beta": 94.36}, "sites": [["Be", "4e", 0, 0.1941, 0.25], ["Be", "8f", 0.2479, 0.0498, 0.1575], ["H", "8f", 0.0651, 0.3904, 0.6878], ["H", "8f", 0.0916, 0.3403, 0.0945], ["P", "8f", 0.1551, 0.0464, 0.3965], ["O", "8f", 0.0462, 0.4254, 0.1458], ["O", "8f", 0.0663, 0.0158, 0.8336], ["O", "8f", 0.1668, 0.0782, 0.0456], ["O", "8f", 0.1757, 0.3706, 0.3941], ["O", "8f", 0.219, 0.1123, 0.8026]], "relaxed_in": "r²SCAN", "starting_structure": "a measured one from the Crystallography Open Database"}, "values": {"gap_slope_with_pressure_meV_per_GPa": 109, "gap_slope_with_log_volume_eV": -5.43, "least_direct_gap_slope_with_log_volume_eV": -5.43, "hydrostatic_bulk_modulus_GPa": 49.8}, "ground_state": {"method": "r²SCAN", "program": "dft", "energy_above_hull_meV_per_atom": 0, "band_gap_eV": 6.69, "magnetic_order": "none"}, "notes_on_the_results": {"notes": ["With 2% less and more volume (steps of 0.02 in ln V), and the shape and atoms relaxed, the pressure changes by +1.01 and −0.98 GPa, which is a bulk modulus of 49.8 GPa. Each 1% of volume changes a by 0.47%, b by 0.30% and c by 0.28%, and the angles too.", "The r²SCAN gap changes by +109 meV when squeezed and by −108 meV when stretched, so dE/d ln V is −5.43 eV and dE/dP is 109.1 meV per GPa.", "The gap stays direct, so the least direct gap has nearly the same slope."]}, "run_times": {"this_property": ["r²SCAN relaxation in a fixed cell, 7 runs (38 atoms, 120 k-points): from 15 s (2 steps) to 38 s (7 steps) on 16 vCPUs (AMD EPYC), summing to 3.0 min.", "r²SCAN single point with band energies, 3 runs (38 atoms, 30 k-points): from 8 s to 12 s (both of those: bands at 36 k-points) on 16 vCPUs (AMD EPYC), summing to 30 s.", "Together these used 56 vCPU-minutes."]}}